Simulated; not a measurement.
{"formula": "CdClF", "space_group": "R-3m", "property": "orbital make-up of the electronic states", "method": {"name": "r²SCAN+rVV10, with Löwdin's projections of the states", "program": "our DFT code", "known_error": "In our tests on 61 crystals, our DFT code and VASP agreed within 0.05 eV on a centre and 1 point on a share nine times in ten, but another choice of orbitals often changes a share by 10 to 60% of itself, and typically moves a centre by 0.1 eV, or by 0.3 for an early metal's d and 0.7 for a metal's p."}, "notes": ["Our DFT code projects the states on free atoms' orbitals, made orthogonal by Löwdin's method, and our own script averages over energy, so counts and shares are approximate.", "A shell's centre is the mean energy of the middle 80% of its filled states, over all its element's atoms, and its marks are the means around their 10% and 90% points. Its count includes its share of the bonds, so a formally empty shell has one too.", "What a shell has below the lowest energy that is counted, as in the 2s bands of N, O and F, is left out, so its count can be short.", "In our tests against measurement (in arXiv:1505.05245 and arXiv:2007.11150), r²SCAN put the d states of Zn and Cd 1.6 to 3.2 eV too high.", "Energies are from the valence-band top, and states are counted down to −12 eV, or −17 for Cd 4d. A shell may have gaps between its marks, so its centre is a mean and needn't be a level. Weight in a distant band can pull a mark far out, and the centre too.", "The shares of the highest filled and the lowest empty state are means over any states that are degenerate with them. Those within 0.3 eV can differ, since a flatter band nearby can outweigh that state.", "The remaining notes are on the crystal's structure and ground state.", "The gap of a halide in r²SCAN+rVV10 is typically 25 to 35% too narrow, by our tests."], "caution": "Some of these results are doubtful; see the notes after them.", "structure": {"cell": {"a": 3.829, "c": 26.552}, "sites": [["Cd", "6c", 0, 0, 0.1078], ["Cl", "6c", 0, 0, 0.3886], ["F", "6c", 0, 0, 0.1943]], "relaxed_in": "r²SCAN+rVV10", "starting_structure": "a calculated one from the Alexandria database"}, "values": {"filled_shells": {"Cd 4d": {"electrons_per_atom": 10.0, "centre_eV": -5.93, "lower_mark_eV": -6.4, "upper_mark_eV": -4.5}, "Cl 3p": {"electrons_per_atom": 5.6, "centre_eV": -1.07, "lower_mark_eV": -3.3, "upper_mark_eV": -0.2}, "F 2p": {"electrons_per_atom": 5.8, "centre_eV": -2.79, "lower_mark_eV": -5.2, "upper_mark_eV": -1.1}}, "shares_within_0.3_eV_of_the_valence_band_top_percent": {"Cl 3p": 85, "F 2p": 8, "Cd 4d": 6, "the rest": 1}, "shares_within_0.3_eV_of_the_conduction_band_bottom_percent": {"Cl 3p": 14, "F 2p": 1, "the rest": 84}, "shares_of_the_highest_filled_state_percent": {"Cl 3p": 91, "Cd 4d": 7, "F 2p": 2, "the rest": 1}, "shares_of_the_lowest_empty_state_percent": {"Cl 3p": 13, "the rest": 87}}, "ground_state": {"method": "r²SCAN+rVV10", "program": "our DFT code", "energy_above_hull_meV_per_atom": 4, "magnetic_order": "none"}, "notes_on_the_results": {"notes": ["The rest of the states lies in shells that aren't named, such as most elements' outer s, or in no orbital, as between the atoms. At the conduction-band bottom it is so large that the named shells are a poor description. Most metals' empty p shells aren't projected on, so their neighbours' counts and shares take in part of that weight."]}, "run_times": {"this_property": ["Our DFT code, r²SCAN+rVV10 single point with density of states (6 atoms, 8×8×8 k-mesh, 17×17×17 k-mesh for the density of states): 22 s on 16 vCPUs (Intel Xeon)."]}}